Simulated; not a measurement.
{"formula": "YNi4CuSn2", "space_group": "R-3m", "property": "Mössbauer parameters", "of": {"nucleus": "119Sn"}, "method": {"name": "r²SCAN", "program": "dft", "known_error": "In our tests its isomer shifts missed 27 measured ones by 0.12 mm/s on average, and its splittings were typically a quarter off, and too large for tin(II)."}, "notes": ["The parameters are for atoms at rest. Velocities are for the γ ray of 23.87 keV. The splitting has the sign of eQVzz, for the excited level's tabulated quadrupole moment Q of −132 mb (Stone, IAEA, INDC(NDS)-0833, 2021).", "The isomer shift is against CaSnO₃ or SnO₂, from the density at the nucleus by a straight line that is fitted to the measured shifts of 27 sites. How well it ranks similar crystals hasn't been tested.", "Spin–orbit coupling is left out, which can move the gradients at and beside Sn. In our tests it moved some heavy elements' by next to nothing, and Bi's in Bi₂Se₃ by over half."], "values": {"sites": {"Sn": {"isomer_shift_mm_per_s": 1.47, "quadrupole_splitting_mm_per_s": -0.81, "Vzz_1e21_V_per_m2": 9.82, "asymmetry": 0, "Vzz_axis": "along c (towards a neighbouring Ni)"}}}, "structure": {"cell": {"a": 4.195, "c": 24.573}, "sites": [["Y", "3a", 0, 0, 0], ["Ni", "6c", 0, 0, 0.1331], ["Ni", "6c", 0, 0, 0.4035], ["Cu", "3b", 0, 0, 0.5], ["Sn", "6c", 0, 0, 0.2402]], "relaxed_in": "r²SCAN", "starting_structure": "a calculated one from the Alexandria database"}, "ground_state": {"method": "r²SCAN", "program": "dft", "energy_above_hull_meV_per_atom": 91, "magnetic_order": "none"}, "notes_on_the_results": {"notes": ["By Löwdin's projections, Sn's valence shell holds 1.40 s and 3.24 p electrons, of which the p orbital along the axis of Vzz holds 1.06 electrons, and the two across it 1.09 each on average. These counts move charge from anions to cations, so they compare only between sites with like neighbours, and to about 0.03 electron. In our tests an imbalance of under 0.2 electron followed the gradient poorly. In a few test crystals an s electron was worth about +3.6 mm/s of shift, and a p electron −0.4."]}, "run_times": {"this_property": ["r²SCAN single point with electric field gradients, 2 runs (8 atoms): 14 s (1,728 k-points) and 24 s (3,200 k-points) on 16 vCPUs (AMD EPYC).", "r²SCAN single point (8 atoms, 722 k-points): 35 s on 4 vCPUs (AMD EPYC).", "Together these used 12 vCPU-minutes."]}}